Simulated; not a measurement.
{"formula": "Cr2AlC", "space_group": "P6_3/mmc", "property": "the elastic constants, and the bulk, shear and Young's moduli", "method": {"name": "small strains, starting from the crystal as relaxed in MS2", "program": "VASP 6.6.1", "run_in": "MS2", "as_run": ["VASP strained the relaxed crystal, in MS2."], "in_general": "The cell is strained slightly along each independent direction, its atoms are relaxed, and the elastic constants are read from the stresses, in the ground state's own method and magnetic order. The moduli are Hill's means for a dense polycrystal at 0 K. They say how a perfect crystal gives at first, and nothing of when it yields or breaks. Our DFT code, VASP or ABINIT gives the forces and stresses, and our own scripts fit the constants to them. Outside our DFT code they also relax the atoms, and they correct VASP's stress for its cutoff.", "caveats": ["In our tests on magnetic metals, MS2's runs in VASP on one structure settled in states up to 0.17 eV per atom apart."]}, "notes": ["VASP strained the relaxed crystal, in MS2."], "values": {"bulk_modulus_in_GPa": 169, "shear_modulus_in_GPa": 132, "Young's_modulus_in_GPa": 315}, "structure": {"cell": {"a": 2.845, "c": 12.788}, "sites": [["Cr", "4f", "1/3", "2/3", 0.5859], ["Al", "2c", "1/3", "2/3", 0.25], ["C", "2a", 0, 0, 0]], "relaxed_in": "MS2", "starting_structure": "a calculated one from the Materials Project"}, "notes_on_the_results": {"notes": ["Elastic constants in GPa (atoms relaxed under strains of about 2%, x along a and y in the plane of a and b, averaged over magnetic domains): C₁₁ = 345, C₁₂ = 64.3, C₁₃ = 91.0, C₃₃ = 336, C₄₄ = 132.", "A polycrystal, by Hill's mean: bulk modulus 169 GPa, shear modulus 132 GPa, Young's modulus 315 GPa, Poisson's ratio 0.19."]}, "run_times": {"this_calculation": ["The learned potential PET-OMat, finite-difference Hessian to precondition DFT's relaxation, 7 runs (16 atoms): 14 to 18 s each on 4 vCPUs (Intel Xeon), summing to 1.8 min.", "VASP, MS2 relaxation in a fixed cell for the elastic constants, 7 runs (16 atoms, 1,200 k-points, spin-polarised): from 1.7 h (3 steps) to 3.8 h (4 steps) on 32 vCPUs, summing to 16 h.", "Together these used 514 vCPU-hours."]}}